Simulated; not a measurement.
{"formula": "CsPbPuI6", "space_group": "P312", "property": "magnetic ground state among collinear orders", "method": {"name": "r²SCAN+U (U = 1 eV on Pu)", "program": "dft", "known_error": "Our tests don't give its error for the magnetic order of a compound of Np or Pu, and it can choose the wrong order, or give one to a crystal that really has none."}, "notes": ["The moments are spins alone, and a site's is that within a sphere whose radius is about 0.4 of its atom's shortest bond.", "The values with spin–orbit coupling rest on a further run, with no atom moved and the spins started along c. All the others leave it out. A small change in an actinide's spin doesn't show that the coupling matters little.", "The moments on plutonium are the spins alone, without the orbital moment, which opposes the spin and is usually as large or larger. The real moments on plutonium, and their order, may be quite different, or they may vanish. With five 5f electrons plutonium's real moment is about 1 μB at most, and with six it is zero, so a larger spin here doesn't mean a larger real moment.", "With spin–orbit coupling a gap in r²SCAN+U is usually too narrow, so it needn't be nearer the real one than the gap without."], "caution": "Some of these results are doubtful; see the notes after them.", "structure": {"cell": {"a": 8.205, "c": 8.458}, "sites": [["Cs", "1a", 0, 0, 0], ["Pb", "1d", "1/3", "2/3", 0.5], ["Pu", "1f", "2/3", "1/3", 0.5], ["I", "6l", 0.3761, 0.011, 0.7171]], "relaxed_in": "r²SCAN+U (U = 1 eV on Pu)", "starting_structure": "a calculated one from the Alexandria database"}, "values": {"magnetic_order": "ferromagnetic", "kind_of_order_is_decided_in_this_method": false, "net_moment_μB_per_formula_unit": 5.0, "magnetisation_T": 0.12, "site_moments_μB": {"Pu": 4.93}, "with_spin_orbit": {"sizes_of_spin_moments_μB": {"Pu": 4.76}, "net_spin_moment_μB_per_formula_unit": 4.86}, "without_it_on_the_same_k_points": {"sizes_of_spin_moments_μB": {"Pu": 4.93}, "net_spin_moment_μB_per_formula_unit": 5.0}}, "ground_state": {"method": "r²SCAN+U", "program": "dft", "energy_above_hull_meV_per_atom": 14}, "notes_on_the_results": {"notes": ["The magnetic order is undecided, since the lowest states are too close to rank with confidence. One of them has opposed spins and no net moment, and the values are for another. The spins lie 8.2 Å or more apart and hardly couple, so they would be paramagnetic at all but the lowest temperatures.", "This is the lowest state found from six collinear starts. With the full k-points, and relaxed only where that promised a gain, the best other state, in which the share of Pu–Pu pairs that are opposed is none at 8.19 Å, all at 8.21 Å and none at 8.46 Å, lies within 0.1 meV per Pu of it.", "An order of the f orbitals strains the crystal by up to 0.3% and shifts atoms by up to 0.03 Å, which is averaged out in the structure that is given.", "The electrons with a U may settle in several states, and this is the lowest that a search found in this cell. The orbitals with a U have less symmetry than the starting structure, and the atoms were free to follow. A run that starts from free atoms' orbitals, with high parallel spins, ends instead in another insulating state. That lies 4 meV per atom above the lowest state that a search of the orbitals finds, with both on a starting guess that a learned potential had relaxed and DFT hadn't."]}}